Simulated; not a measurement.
{"formula": "Ca3InP3", "space_group": "Pnma", "property": "surface energy and band edges", "of": {"face": "(1 0 1)", "termination": "Ca, with Ca at 0.14 Å, P at 0.41 Å and P at 1.38 Å beneath it as cut"}, "method": {"name": "r²SCAN on a slab, with HSE06 for the band edges that are marked so", "program": "dft", "known_error": "In our tests on ten faces, ionisation energies were on average 0.4 eV off in HSE06 and 0.8 in r²SCAN, and up to 1.1 and 1.7 too low (MgO), and seven faces' affinities 0.3 and 0.4 eV off on average, and up to 0.9 and 1.2; the surface energy is untested."}, "notes": ["The band edges are the crystal's own, and leave out the face's states in the gap.", "The cut isn't flat, but goes round some atoms.", "The slab is bare and stoichiometric. A learned potential (PET-OMat) chose its cut and starting positions, from which r²SCAN relaxed it, with its middle held. A reconstruction may have been missed.", "The remaining notes are on the crystal's structure and ground state.", "The gap in r²SCAN is typically 20 to 30% too narrow, by our tests."], "values": {"surface_energy_J_per_m2": 0.86, "ionisation_energy_eV": 2.83, "electron_affinity_eV": 1.52, "ionisation_energy_hse06_eV": 3.02, "electron_affinity_hse06_eV": 1.35, "gap_at_face_eV": 0.41, "filled_surface_states_above_valence_top_eV": 0.37, "empty_surface_states_below_conduction_bottom_eV": 0.53, "tensile_surface_stress_averaged_over_directions_N_per_m": 0.4, "outer_atoms_move_out_from_slab_middle_A": {"Ca": -0.43}}, "structure": {"cell": {"a": 12.064, "b": 4.145, "c": 13.512}, "sites": [["Ca", "4c", 0.0665, 0.25, 0.1016], ["Ca", "4c", 0.2698, 0.25, 0.2896], ["Ca", "4c", 0.3471, 0.25, 0.0053], ["In", "4c", 0.0508, 0.25, 0.7], ["P", "4c", 0.0511, 0.25, 0.367], ["P", "4c", 0.1028, 0.25, 0.8865], ["P", "4c", 0.2526, 0.25, 0.6287]], "relaxed_in": "r²SCAN", "starting_structure": "a calculated one from the Materials Project", "slab": {"atoms": 84, "thickness_A": 27.0, "surface_cell": {"a": 4.15, "b": 18.11, "gamma": 90.0}}}, "ground_state": {"method": "r²SCAN", "program": "dft", "energy_above_hull_meV_per_atom": 0, "magnetic_order": "none"}, "notes_on_the_results": {"notes": ["The cut breaks 13.3 Ca–P (2.84 to 3.36 Å) bonds per nm², besides 2.7 Ca–P (3.59 Å) contacts, for the two new faces together."]}, "run_times": {"this_property": ["The learned potential PET-OMat, first guess at the structure, which DFT may not use (28 atoms): 10 s on 4 vCPUs (AMD EPYC).", "The learned potential PET-OMat, screening and relaxations of candidate slabs, 4 runs: from 73 s (at most 128 atoms, 1 face) to 5.7 min (at most 128 atoms, 12 faces) on 16 vCPUs (AMD EPYC), summing to 12 min.", "r²SCAN relaxation in a fixed cell, 2 runs (28 atoms, 8 k-points, cell with vacuum): 57 s (4 steps) and 2.0 min (5 steps) on 4 vCPUs.", "r²SCAN single point, 4 runs (28 atoms): from 23 s to 60 s (both of those: 10 k-points, cell with vacuum) on 4 vCPUs, summing to 2.3 min.", "r²SCAN relaxation in a fixed cell, 4 runs (cell with vacuum): from 40 s (56 atoms, 8 k-points, 4 steps) to 2.4 min (84 atoms, 12 k-points, 4 steps) on 16 vCPUs (Intel Xeon), summing to 5.8 min.", "r²SCAN single point, 6 runs: from 17 s (56 atoms, 4 k-points, cell with vacuum) to 1.7 min (84 atoms, 14 k-points, cell with vacuum) on 16 vCPUs (Intel Xeon), summing to 4.2 min.", "r²SCAN single point, 2 runs (28 atoms, 3 k-points, cell with vacuum): 18 to 23 s each on 4 vCPUs (Intel Xeon).", "r²SCAN single point with band energies, 3 runs (cell with vacuum): from 80 s (56 atoms, 10 k-points, bands at 21 k-points) to 3.4 min (84 atoms, 14 k-points, bands at 15 k-points) on 16 vCPUs (Intel Xeon), summing to 6.7 min.", "r²SCAN single point with band energies, 2 runs (28 atoms, bands at 1 k-point): 28 s (12 k-points) and 36 s (24 k-points) on 4 vCPUs (Intel Xeon).", "HSE06 single point with band energies (28 atoms, 12 k-points, bands at 1 k-point): 39 s on 32 vCPUs (AMD EPYC).", "HSE06 single point, 3 runs (cell with vacuum): from 27 s (28 atoms, 3 k-points) to 2.7 min (56 atoms, 4 k-points) on 16 vCPUs (Intel Xeon), summing to 3.7 min.", "Together these used 9.4 vCPU-hours.", "These runs were for 3 cuts of its faces together."]}}